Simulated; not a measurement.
{"formula": "Sr4In2Ga", "space_group": "R-3m", "property": "relaxed structure and formation energy", "method": {"name": "r²SCAN", "program": "our DFT code", "known_error": "On alloys and other crystals with few anions or none in our tests, it missed measured formation enthalpies by 0.05 eV per atom and volumes by 1.5% on average. Its competing phases and elements may have used any of our builds. Put on one zero, their energies agreed within 0.13 meV per atom in nine of ten, but about one magnetic run in fifty ended in another state."}, "notes": ["A learned potential took the relaxation's first steps, and DFT finished it. No distortion of lower symmetry was looked for, except any that an order of spins or orbitals brings, so the crystal may be unstable against one.", "The hull is built from a list of measured and predicted phases of these elements, in the same method. Most of those were relaxed by a learned potential and then loosely by DFT, which in a few left the potential's cell as it was.", "The states at the Fermi level are averaged over about 0.1 eV.", "A label such as Sr1 counts that element's sites, in the structure's order.", "The formation energy is relative to fcc Sr (ferromagnetic in r²SCAN, unlike the real metal; the moments lower that metal by about 8 meV per Sr atom), tetragonal In and α-Ga.", "Our list of phases has no other structure of this formula, so none was compared."], "caution": "Some of these results are doubtful; see the notes after them.", "values": {"formation_energy_eV_per_atom": -0.403, "energy_above_hull_meV_per_atom": 86, "cohesive_energy_eV_per_atom": 2.52, "band_gap_eV": 0.0, "states_at_fermi_level_per_eV_per_atom": 0.48, "unenhanced_sommerfeld_coefficient_mJ_per_K2_per_mol_of_atoms": 1.13, "density_g_per_cm3": 4.16, "volume_Å3_per_atom": 37.1, "magnetic_order": "ferrimagnetic", "kind_of_order_is_decided_in_this_method": true, "net_moment_μB_per_formula_unit": 0.98, "dimensions_of_bonding": 3, "is_polar": false, "nearest_neighbours_Å": {"Sr–In": 3.43, "Sr–Ga": 3.44}, "neighbours": {"Sr1": "1 Ga at 3.44 Å, 4 In (3 at 3.46 and 1 at 3.57 Å) and 6 Sr (3 at 4.01 and 3 at 4.09 Å)", "Sr2": "4 In (1 at 3.43 and 3 at 3.49 Å), 3 Ga at 3.46 Å and 6 Sr (3 at 3.96 and 3 at 4.01 Å)", "In": "8 Sr at 3.43 to 3.57 Å", "Ga": "8 Sr (2 at 3.44 and 6 at 3.46 Å) [cube]"}, "lowest_mixture_of_other_formulas": [{"formula": "Sr3In2", "space_group": "C2/c", "share_of_atoms": 0.612, "formation_energy_eV_per_atom": -0.484, "structure_is_by_analogy": true}, {"formula": "Sr8Ga7", "space_group": "P2_13", "share_of_atoms": 0.306, "formation_energy_eV_per_atom": -0.481, "structure_is_from": "the Materials Project"}, {"formula": "SrIn", "space_group": "Fdd2", "share_of_atoms": 0.082, "formation_energy_eV_per_atom": -0.564, "structure_is_from": "the Materials Project"}], "energy_above_that_mixture_meV_per_atom": 86}, "structure": {"cell": {"a": 5.668, "c": 28.002}, "sites": [["Sr", "6c", 0, 0, 0.123], ["Sr", "6c", 0, 0, 0.3732], ["In", "6c", 0, 0, 0.2506], ["Ga", "3a", 0, 0, 0]], "relaxed_in": "r²SCAN", "before_relaxation": {"source": "a calculated one from the Alexandria database", "space_group": "R-3m", "cell": {"a": 5.692, "c": 28.001}, "sites": [["Sr", "6c", 0, 0, 0.1232], ["Sr", "6c", 0, 0, 0.3737], ["In", "6c", 0, 0, 0.2511], ["Ga", "3a", 0, 0, 0]]}}, "repeats": [{"of": "relaxation and ground state", "report": ["VASP relaxed Sr₄In₂Ga again in r²SCAN, from our DFT code's structure but with its own starting spins, with VASP's own PAW files and energies of the elements. Our DFT code's values are in brackets.", "It has space group R-3m, with a = 5.664 Å (5.668 Å), c = 28.008 Å (28.002 Å), and no atom shifted by more than 0.002 Å within the cell.", "Formation energy: −0.406 eV per atom (−0.403).", "Volume: 37.06 Å³ per atom (37.10).", "Gap: 0.00 eV (0.00).", "Net moment: 0.99 μB per formula unit (0.98).", "Largest site moment: 0.28 μB (0.28).", "Magnetism: ferrimagnetic, with a net moment of 0.99 μB per formula unit (μ₀M = 0.044 T). Spins are opposed in all of the Ga–In pairs at 4.01 Å and in none of the Ga–Ga pairs at 5.66 Å. The moments within atomic spheres, whose radii are about 0.4 of each atom's shortest bond and so grow with it, are Sr1 0.05, Sr2 0.03, In 0.28, Ga −0.21 μB. DFT often gives a metal weak moments that the real one lacks, so these may not be real.", "This is the lowest state found from ten collinear starts. On the structure relaxed from parallel spins, rougher runs with fewer k-points give the states these energies in meV per In or Ga atom, by the share of pairs that are opposed: this order (all of Ga–In at 4.01 Å and none of In–In at 5.72 Å), 0; all of Ga–In at 4.01 Å and all of In–In at 5.72 Å (0.1 μB on Ga), +7.2; no moments, +11.3. Some spins of a parallel start turned over by themselves, so there is no relaxed parallel state to compare with."], "run_times": {"this_calculation": ["The learned potential PET-OMat, finite-difference Hessian to precondition DFT's relaxation, 2 runs (7 atoms): 6 to 10 s each on 4 vCPUs (AMD EPYC)."]}}], "notes_on_the_results": {"notes": ["DFT often gives a metal weak moments that the real one lacks, so this one's may not be real."]}, "run_times": {"relaxation_and_ground_state": ["The learned potential PET-MAD, first guess at the structure, which DFT may not use (7 atoms): 10 s on 4 vCPUs (AMD EPYC).", "Our DFT code, r²SCAN single point, 6 runs (7 atoms): from 5 s (196 k-points, light settings) to 17 s (196 k-points, spin-polarised, light settings) on 4 vCPUs, summing to 68 s.", "Our DFT code, r²SCAN single point, 6 runs (14 atoms, spin-polarised, light settings): from 7 s (98 k-points) to 20 s (100 k-points) on 16 vCPUs (AMD EPYC), summing to 82 s.", "Our DFT code, r²SCAN relaxation, 2 runs (7 atoms, spin-polarised): 17 s (196 k-points, 5 steps) and 26 s (392 k-points, 3 steps) on 16 vCPUs (AMD EPYC).", "Our DFT code, r²SCAN single point with band energies (7 atoms, 392 k-points, bands at 98 k-points, spin-polarised): 21 s on 16 vCPUs (AMD EPYC).", "Together these used 44 vCPU-minutes."]}}